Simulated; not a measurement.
{"formula": "MgFeRh2", "space_group": "Fm-3m", "property": "relaxed structure and formation energy", "method": {"name": "r²SCAN", "program": "dft", "known_error": "On magnetic metals in our tests, it missed measured formation enthalpies by 0.08 eV per atom and volumes by 2% on average. Its competing phases and elements may have used any of our builds. Put on one zero, their energies agreed within 0.13 meV per atom in nine of ten, but about one magnetic run in fifty ended in another state."}, "notes": ["A learned potential took the relaxation's first steps, and DFT finished it. No distortion of lower symmetry was looked for, except any that an order of spins or orbitals brings, so the crystal may be unstable against one.", "The hull is built from a list of measured and predicted phases of these elements, in the same method. Most of those were relaxed by a learned potential and then loosely by DFT, which in a few left the potential's cell as it was.", "In our tests the cohesive energies of 22 transition metals missed by 0.4 eV per atom on average, and a compound carries its elements' errors in proportion.", "The states at the Fermi level are averaged over about 0.1 eV.", "The formation energy is relative to hcp Mg, ferromagnetic bcc Fe and fcc Rh.", "The relaxed crystal is itself among the listed phases, one from the Materials Project.", "r²SCAN puts the magnetic metals Cr, Fe and Co too low in energy beside many of their compounds, so one that has been made can seem unstable, most of all where that element is among its competing phases. In our tests, the formation energies of CoSb, Co₂P, Zr₂Co, HfCo₂, FeGe, FeSi and Cr₃Si lay about 0.1 to 0.2 eV per atom above measured ones, but those of Pt's alloys with Cr or Fe (CrPt₃, FePt, FePt₃ and Fe₃Pt) lay about as far below.", "r²SCAN can give a metal moments that are too large, or that the real one lacks, and can choose the wrong order."], "caution": "Some of these results are doubtful; see the notes after them.", "structure": {"cell": {"a": 6.053}, "sites": [["Mg", "4a", 0, 0, 0], ["Fe", "4b", 0.5, 0.5, 0.5], ["Rh", "8c", 0.25, 0.25, 0.25]], "relaxed_in": "r²SCAN", "before_relaxation": {"source": "a calculated one from the Open Quantum Materials Database", "space_group": "Fm-3m", "cell": {"a": 6.089}, "sites": [["Mg", "4a", 0, 0, 0], ["Fe", "4b", 0.5, 0.5, 0.5], ["Rh", "8c", 0.25, 0.25, 0.25]]}}, "values": {"formation_energy_eV_per_atom": -0.395, "energy_above_hull_meV_per_atom": 14, "cohesive_energy_eV_per_atom": 4.71, "band_gap_eV": 0.0, "states_at_fermi_level_per_eV_per_atom": 0.44, "unenhanced_sommerfeld_coefficient_mJ_per_K2_per_mol_of_atoms": 1.04, "density_g_per_cm3": 8.56, "volume_Å3_per_atom": 13.86, "magnetic_order": "ferromagnetic", "kind_of_order_is_decided_in_this_method": true, "net_moment_μB_per_formula_unit": 4.39, "dimensions_of_bonding": 3, "is_polar": false, "nearest_neighbours_Å": {"Fe–Rh": 2.62, "Mg–Rh": 2.62}, "neighbours": {"Mg": "8 Rh at 2.62 Å and 6 Fe at 3.03 Å", "Fe": "8 Rh at 2.62 Å and 6 Mg at 3.03 Å", "Rh": "4 Fe at 2.62 Å, 4 Mg at 2.62 Å and 6 Rh at 3.03 Å"}, "lowest_mixture_of_other_formulas": [{"formula": "MgFe2Rh3", "space_group": "P4/mmm", "share_of_atoms": 0.5, "formation_energy_eV_per_atom": -0.373, "structure_is_from": "Alexandria"}, {"formula": "Mg2FeRh3", "space_group": "P4/mmm", "share_of_atoms": 0.5, "formation_energy_eV_per_atom": -0.427, "structure_is_from": "Alexandria"}], "energy_above_that_mixture_meV_per_atom": 5}, "notes_on_the_results": {"notes": ["The crystal lies 14 meV per atom above another structure of this formula, one from OQMD in space group P4/mmm. That structure has a formation energy of −0.410 eV per atom and 14.1 Å³ per atom, and is listed with 4 atoms in its primitive cell. On its own mesh of k-points, that structure's gap is zero in r²SCAN."]}, "run_times": {"relaxation_and_ground_state": ["The learned potential PET-OMat, first guess at the structure, which DFT may not use (4 atoms): 10 s on 4 vCPUs (AMD EPYC).", "r²SCAN single point, 9 runs: from 3 s (4 atoms, 8×8×8 k-mesh, spin-polarised, light settings) to 20 s (16 atoms, 128 k-points, spin-polarised, light settings) on 4 vCPUs (AMD EPYC), summing to 75 s.", "r²SCAN single point (16 atoms, 432 k-points, spin-polarised): 15 s on 16 vCPUs (AMD EPYC).", "r²SCAN relaxation (4 atoms, 9×9×9 k-mesh, spin-polarised, 4 steps): 9 s on 4 vCPUs (AMD EPYC).", "r²SCAN relaxation, 3 runs (spin-polarised): from 9 s (4 atoms, 16×16×16 k-mesh, 3 steps) to 17 s (8 atoms, 864 k-points, 5 steps) on 16 vCPUs (AMD EPYC), summing to 41 s.", "r²SCAN single point with band energies (4 atoms, 16×16×16 k-mesh, bands at 132 k-points, spin-polarised): 17 s on 4 vCPUs (AMD EPYC).", "Together these used 22 vCPU-minutes."]}}